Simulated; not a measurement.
{"formula": "SeOF2", "space_group": "P2_1", "property": "effective masses", "method": {"name": "r²SCAN+rVV10 without spin–orbit coupling or phonons, as the bare bands' conductivity masses, averaged over each edge's carriers at 300 K", "program": "The DFT code and BoltzTraP2 26.3.1"}, "notes": ["A carrier's mass is the harmonic mean over directions.", "The distance to the next band is the least at one k-point, among the states within 0.1 eV of the edge.", "Coordinates of k are in the reciprocal axes of the conventional cell.", "The remaining notes are on the crystal's structure and ground state.", "The gap of a halide in r²SCAN+rVV10 is typically 25 to 35% too narrow, by our tests."], "caution": "Some of these results are doubtful; see the notes after them.", "structure": {"cell": {"a": 5.203, "b": 7.462, "c": 5.721, "beta": 102.7}, "sites": [["Se", "2a", 0.0323, 0, 0.2916], ["Se", "2a", 0.3633, 0.7084, 0.0867], ["O", "2a", 0.1221, 0.7741, 0.2525], ["O", "2a", 0.2002, 0.504, -0.0068], ["F", "2a", 0.1465, 0.7952, 0.7927], ["F", "2a", 0.2289, 0.4013, 0.591], ["F", "2a", 0.2952, 0.0676, 0.123], ["F", "2a", 0.4809, 0.0781, 0.6601]], "relaxed_in": "r²SCAN+rVV10", "starting_structure": "a calculated one from the Alexandria database"}, "values": {"electron_mass_mₑ": 3.7, "electron_masses_by_direction_mₑ": {"at 8° from a": 1.8, "along b": 7.7, "at 8° from the normal to the ab plane": 8.2}, "electron_density_of_states_mass_mₑ": 7.4, "effective_density_of_conduction_states_at_300_K_per_cm3": 5e+20, "conduction_bottom_at": "near k = (0.07, 0, 0.29)", "distance_to_the_next_conduction_band_eV": 0.0, "hole_mass_mₑ": 6.4, "hole_masses_by_direction_mₑ": {"at 16° from a": 5.0, "along b": 5.0, "at 16° from the normal to the ab plane": 14}, "hole_density_of_states_mass_mₑ": 7.8, "effective_density_of_valence_states_at_300_K_per_cm3": 5.5e+20, "valence_top_at": "Γ", "distance_to_the_next_valence_band_eV": 0.01}, "ground_state": {"method": "r²SCAN+rVV10", "program": "dft", "energy_above_hull_meV_per_atom": 78, "magnetic_order": "none"}, "notes_on_the_results": {"notes": ["The remaining notes are on the crystal's structure and ground state.", "The crystal lies 78 meV per atom above another structure of this formula, a measured one (COD 4031233) in space group Pca2_1, made of separate SeOF₂ molecules."], "on_the_method": {"known_error": "We have no test on bands as narrow as its electrons' and holes', whose masses depend strongly on the functional, and whose real carriers often hop as small polarons."}}, "run_times": {"this_property": ["r²SCAN+rVV10 single point with band energies, 5 runs (16 atoms, 40 k-points): from 9 s (bands at 73 k-points) to 34 s (bands at 320 k-points) on 16 vCPUs (Intel Xeon), summing to 1.9 min.", "r²SCAN+rVV10 single point with band energies (16 atoms, 40 k-points, bands at 2 k-points): 12 s on 4 vCPUs (Intel Xeon).", "BoltzTraP2, band interpolation and Boltzmann transport (16 atoms, 8 bands, 583 irreducible k-points): 6 s on 4 vCPUs (AMD EPYC).", "Together these used 32 vCPU-minutes."]}}